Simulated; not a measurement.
{"formula": "V12GaGe3", "space_group": "Pmmm", "property": "plasma frequency and Fermi velocity", "method": {"name": "r²SCAN", "program": "The DFT code and BoltzTraP2 26.3.1", "known_error": "In our tests on 28 metals, its plasma frequencies missed the measured ones by 13% in the median and were mostly too high, most of all in the magnets Fe and FeSn, at 1.7 and 2.6 times the measured."}, "notes": ["BoltzTraP2 interpolated the bands from 2940 irreducible k-points. The sums over the Fermi surface are at 300 K, without spin–orbit coupling. The plasma frequency is Drude's, unscreened. All electrons are taken to have one mean free path λ, which isn't calculated. Correlations that make electrons heavier are left out.", "These are the figures of the magnetic order that is given, and can change much with that order."], "caution": "The crystal's structure or ground state is in some doubt; see the notes after the results.", "values": {"plasma_frequency_eV": 3.03, "rms_fermi_velocity_1e5_m_per_s": 1.98, "resistivity_times_mean_free_path_1e-16_ohm_m2": 11.5, "lowest_plasma_frequency_eV": 2.99, "highest_plasma_frequency_eV": 3.05, "resistivity_times_mean_free_path_along_best_axis_1e-16_ohm_m2": 11.3, "resistivity_times_mean_free_path_along_worst_axis_1e-16_ohm_m2": 11.8, "spin_polarisation_of_current_percent": -13}, "structure": {"cell": {"a": 4.739, "b": 4.742, "c": 9.483}, "sites": [["V", "2i", 0.2489, 0, 0], ["V", "2j", 0.2498, 0, 0.5], ["V", "2r", 0, 0.5, 0.1247], ["V", "2r", 0, 0.5, 0.3738], ["V", "4v", 0.5, 0.2496, 0.2512], ["Ga", "1f", 0.5, 0.5, 0], ["Ge", "1h", 0.5, 0.5, 0.5], ["Ge", "2q", 0, 0, 0.2504]], "relaxed_in": "r²SCAN", "starting_structure": "a calculated one from the Alexandria database"}, "ground_state": {"method": "r²SCAN", "program": "dft", "energy_above_hull_meV_per_atom": 14, "magnetic_order": "ferromagnetic"}, "notes_on_the_results": {"notes": ["The plasma frequency is 3.05 eV along a, 3.04 along b and 2.99 along c, with a root mean square of 3.03.", "The resistivity times λ is 11.3 × 10⁻¹⁶ Ω m² along a, 11.5 along b and 11.8 along c, with a harmonic mean of 11.5.", "The mean plasma frequency is 1.99 eV for the majority spin and 2.28 eV for the minority spin, which add in squares. In these sums the two spins have 0.39 and 0.81 states per eV and atom, with root-mean-square velocities of 2.29 and 1.81 × 10⁵ m/s. With one relaxation time, the current's spin polarisation is 13%, in favour of the minority spin.", "The remaining notes are on the crystal's structure and ground state.", "DFT often gives a metal weak moments that the real one lacks, so this one's may not be real."]}, "run_times": {"this_property": ["r²SCAN single point with band energies, 17 runs (16 atoms, 448 k-points, spin-polarised): from 37 s (bands at 80 k-points) to 78 s (bands at 420 k-points) on 16 vCPUs (AMD EPYC), summing to 17 min.", "BoltzTraP2, band interpolation and Boltzmann transport, 5 runs (16 atoms): from 6 s (33 bands, 80 irreducible k-points) to 78 s (34 bands, 2,940 irreducible k-points) on 4 vCPUs (Intel Xeon), summing to 1.9 min.", "Together these used 4.7 vCPU-hours."]}}